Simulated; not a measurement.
{"formula": "Ru2FeGa", "space_group": "P4/mmm", "property": "altermagnetism and spin splitting", "method": {"name": "r²SCAN", "program": "dft", "known_error": "Its classing of a given order agreed with a second analysis for all 137 antiferromagnets in our tests, so it is as sure as the calculated order and structure."}, "notes": ["The remaining notes are on the crystal's structure and ground state.", "r²SCAN puts the magnetic metals Cr, Fe and Co too low in energy beside many of their compounds, so one that has been made can seem unstable, most of all where that element is among its competing phases.", "r²SCAN can give a metal moments that are too large, or that the real one lacks, and can choose the wrong order."], "values": {"is_altermagnet": false, "largest_spin_moment_within_a_sphere_μB": 3.02}, "structure": {"cell": {"a": 4.2, "c": 2.984}, "sites": [["Ru", "2e", 0, 0.5, 0.5], ["Fe", "1a", 0, 0, 0], ["Ga", "1c", 0.5, 0.5, 0]], "relaxed_in": "r²SCAN", "starting_structure": "a calculated one from the Alexandria database"}, "ground_state": {"method": "r²SCAN", "program": "dft", "energy_above_hull_meV_per_atom": 32, "magnetic_order": "antiferromagnetic"}, "notes_on_the_results": {"notes": ["In the calculated order, spins are opposed in half of the Fe–Fe pairs at 2.98 Å and in none at 4.20 Å. The real crystal's pattern can be another.", "It isn't an altermagnet, since a translation takes one spin's atoms to the other's, which makes the two spins' bands the same at every k-point. None of the orders that were searched is one.", "The remaining notes are on the crystal's structure and ground state.", "The crystal lies 32 meV per atom above another structure of this formula, one from the Materials Project in space group Fm-3m."]}}